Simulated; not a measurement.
{"formula": "Cu2WSe4", "space_group": "I-42m", "property": "band gap", "method": {"name": "HSE06, without phonons or spin–orbit coupling, but for the values that name the coupling", "program": "dft", "known_error": "In our tests on nine compounds of Cu with an early transition metal, HSE06 was usually too wide, by 0.3 eV on average, and in two such oxides of Ag it was within 0.25."}, "notes": ["The change that spin–orbit coupling makes to the gap is from HSE06 made self-consistent with it.", "Coordinates of k are in the reciprocal axes of the conventional cell."], "structure": {"cell": {"a": 5.517, "c": 10.797}, "sites": [["Cu", "4c", 0, 0.5, 0], ["W", "2a", 0, 0, 0], ["Se", "8i", 0.2433, 0.2433, 0.1305]], "relaxed_in": "r²SCAN+rVV10", "starting_structure": "a calculated one from the Materials Project"}, "values": {"band_gap_eV": 1.96, "gap_type": "indirect", "valence_top_at": "zone-boundary point k = (0.5, 0.5, 0)", "conduction_bottom_at": "zone-boundary point k = (0, 0, 1)", "least_direct_gap_eV": 2.17, "least_direct_gap_at": "zone-boundary point k = (0.5, 0.5, 0)", "band_gap_with_spin_orbit_eV": 1.92, "least_direct_gap_with_spin_orbit_eV": 2.14}, "ground_state": {"method": "r²SCAN+rVV10", "program": "dft", "energy_above_hull_meV_per_atom": 6, "band_gap_eV": 1.39, "band_gap_with_spin_orbit_eV": 1.35, "magnetic_order": "none"}, "run_times": {"this_property": ["HSE06 single point with band energies, 2 runs (7 atoms): 11 s (3×3×3 k-mesh, bands at 2 k-points) and 81 s (5×5×5 k-mesh, bands at 6 k-points) on 16 vCPUs.", "HSE06+SOC single point with band energies (7 atoms, 3×3×3 k-mesh, bands at 2 k-points): 2.6 min on 16 vCPUs (Intel Xeon).", "Together these used 67 vCPU-minutes."]}}